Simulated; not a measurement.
{"formula": "Ba2Au2HgH6", "space_group": "C2/m", "property": "relaxed structure and formation energy", "method": {"name": "r²SCAN", "program": "dft", "known_error": "On compounds other than oxides and halides in our tests, it missed measured formation enthalpies by 0.06 eV per atom and volumes by 1.6% on average. Its competing phases and elements may have used any of our builds. Put on one zero, their energies agreed within 0.13 meV per atom in nine of ten, but about one magnetic run in fifty ended in another state."}, "notes": ["A learned potential took the relaxation's first steps, and DFT finished it. No distortion of lower symmetry was looked for, except any that an order of spins or orbitals brings, so the crystal may be unstable against one.", "The values with spin–orbit coupling rest on a further run, with no atom moved. All the others leave it out.", "The hull is built from a list of measured and predicted phases of these elements, in the same method. Most of those were relaxed by a learned potential and then loosely by DFT, which in a few left the potential's cell as it was.", "In our tests the cohesive energies of 22 transition metals missed by 0.4 eV per atom on average, and a compound carries its elements' errors in proportion.", "The formation energy leaves out zero-point energy, which matters with so much hydrogen.", "A label such as H1 counts that element's sites, in the structure's order.", "The formation energy is relative to bcc Ba, fcc Au, solid Hg and H₂ molecules.", "Our list of phases has no other structure of this formula, so none was compared."], "caution": "Some of these results are doubtful; see the notes after them.", "values": {"formation_energy_eV_per_atom": -0.358, "energy_above_hull_meV_per_atom": 50, "cohesive_energy_eV_per_atom": 2.67, "band_gap_eV": 0.88, "gap_is_direct": false, "least_direct_gap_eV": 1.17, "density_g_per_cm3": 7.39, "volume_Å3_per_atom": 17.88, "magnetic_order": "none", "formation_energy_with_spin_orbit_eV_per_atom": -0.361, "band_gap_with_spin_orbit_eV": 0.8, "least_direct_gap_with_spin_orbit_eV": 1.09, "dimensions_of_bonding": 3, "is_polar": false, "nearest_neighbours_Å": {"Au–H": 1.66, "Ba–H": 2.75, "Hg–H": 2.78}, "neighbours": {"Ba": "7 H at 2.75 to 2.86 Å", "Au": "3 H (2 at 1.66 and 1 at 1.92 Å) and 1 Au at 2.96 Å [AuH₃, flat, with angles of 101 and 158°]", "Hg": "6 H (4 at 2.78 and 2 at 3.01 Å)", "H1": "1 Au at 1.92 Å, 3 Ba (1 at 2.75 and 2 at 2.86 Å) and 1 Hg at 3.01 Å", "H2": "1 Au at 1.66 Å, 2 Ba at 2.76 and 2.81 Å and 1 Hg at 2.78 Å"}, "shortest_distances_of_other_pairs_Å": {"Ba–Au": 3.31, "Au–Hg": 3.64, "Ba–Hg": 3.78}, "lowest_mixture_of_other_formulas": [{"formula": "BaAu2H", "space_group": "P-6m2", "share_of_atoms": 0.364, "formation_energy_eV_per_atom": -0.625, "structure_is_from": "our own calculations"}, {"formula": "H2", "share_of_atoms": 0.303}, {"formula": "BaH2", "space_group": "Pnma", "share_of_atoms": 0.227, "formation_energy_eV_per_atom": -0.637, "structure_is_from": "the Materials Project"}, {"formula": "BaHg6", "space_group": "Pnma", "share_of_atoms": 0.106, "formation_energy_eV_per_atom": -0.334, "structure_is_from": "the Materials Project"}], "energy_above_that_mixture_meV_per_atom": 50}, "structure": {"cell": {"a": 11.016, "b": 5.276, "c": 7.954, "beta": 121.71}, "sites": [["Ba", "4i", 0.2139, 0, 0.7425], ["Au", "4i", 0.4856, 0, 0.6746], ["Hg", "2a", 0, 0, 0], ["H", "4i", 0.3124, 0, 0.1397], ["H", "8j", 0.0483, 0.192, 0.3557]], "relaxed_in": "r²SCAN", "before_relaxation": {"source": "a calculated one from the Alexandria database", "space_group": "C2/m", "cell": {"a": 11.027, "b": 5.29, "c": 7.947, "beta": 121.86}, "sites": [["Ba", "4i", 0.2137, 0, 0.7435], ["Au", "4i", 0.4888, 0, 0.6791], ["Hg", "2a", 0, 0, 0], ["H", "4i", 0.3085, 0, 0.14], ["H", "8j", 0.0496, 0.1893, 0.3553]]}}, "notes_on_the_results": {"notes": ["Through its 7 H, Ba shares faces with 1 Ba and 1 Hg, edges with 2 Ba, 2 Au and 1 Hg, and corners with 2 Ba, 3 Au and 2 Hg. Through its 3 H, Au shares edges with 2 Ba, and corners with 3 Ba and 3 Hg. Through its 6 H, Hg shares faces with 2 Ba, edges with 2 Ba, and corners with 4 Ba and 6 Au.", "No moments survive from a start with parallel spins.", "The band gap is indirect, from a point near k = (0.53, 0.17, −0.45) to the zone-boundary point k = (0.5, 0.5, 0). The least direct gap lies at the zone-boundary point k = (0.5, 0.5, 0). Here k is in the reciprocal axes of the conventional cell.", "Without spin–orbit coupling, a narrow gap in r²SCAN of a compound of Sb, Te, Hg or Tl can be too wide as well as too narrow."]}, "run_times": {"relaxation_and_ground_state": ["The learned potential PET-MAD, first guess at the structure, which DFT may not use (11 atoms): 10 s on 4 vCPUs (AMD EPYC).", "r²SCAN single point, 3 runs (11 atoms): from 12 s (60 k-points) to 25 s (200 k-points) on 4 vCPUs (Intel Xeon), summing to 52 s.", "r²SCAN relaxation (11 atoms, 48 k-points, 6 steps): 22 s on 4 vCPUs (Intel Xeon).", "r²SCAN single point with band energies, 2 runs (11 atoms, 120 k-points): 9 s (bands at 64 k-points) and 20 s (bands at 189 k-points) on 16 vCPUs (Intel Xeon).", "r²SCAN single point with band energies (11 atoms, 120 k-points, bands at 45 k-points): 26 s on 4 vCPUs (Intel Xeon).", "r²SCAN+SOC single point with band energies (11 atoms, 60 k-points, bands at 12 k-points): 6 s on 16 vCPUs (Intel Xeon).", "Together these used 17 vCPU-minutes."]}}